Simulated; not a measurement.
{"formula": "Th6CoTl2", "space_group": "P-62m", "property": "relaxed structure and formation energy", "method": {"name": "r²SCAN", "program": "our DFT code", "known_error": "On alloys and other crystals with few anions or none in our tests, it missed measured formation enthalpies by 0.05 eV per atom and volumes by 1.5% on average. Its competing phases and elements may have used any of our builds. Put on one zero, their energies agreed within 0.13 meV per atom in nine of ten, but about one magnetic run in fifty ended in another state."}, "notes": ["A learned potential took the relaxation's first steps, and DFT finished it. No distortion of lower symmetry was looked for, except any that an order of spins or orbitals brings, so the crystal may be unstable against one.", "The values with spin–orbit coupling rest on a further run, with no atom moved. All the others leave it out. In our tests on ThN and ThTe, the coupling raised the formation energy by 0.01 eV per atom in our DFT code, but by 0.06 and 0.03 in VASP.", "The hull is built from a list of measured and predicted phases of these elements, in the same method. Most of those were relaxed by a learned potential and then loosely by DFT, which in a few left the potential's cell as it was.", "In our tests the cohesive energies of 22 transition metals missed by 0.4 eV per atom on average, and a compound carries its elements' errors in proportion.", "In our tests the cohesive energies of Th to Cm missed by up to 1 eV per atom.", "Without spin–orbit coupling, which lowers free atoms of Tl, Pb, Bi and Po, the cohesive energy is too high.", "The states at the Fermi level are averaged over about 0.1 eV.", "A label such as Th1 counts that element's sites, in the structure's order.", "Our list of phases has no other structure of this formula, so none was compared.", "r²SCAN puts the magnetic metals Cr, Fe and Co too low in energy beside many of their compounds, so one that has been made can seem unstable, most of all where that element is among its competing phases. In our tests, the formation energies of CoSb, Co₂P, Zr₂Co, HfCo₂, FeGe, FeSi and Cr₃Si lay about 0.1 to 0.2 eV per atom above measured ones, but those of Pt's alloys with Cr or Fe (CrPt₃, FePt, FePt₃ and Fe₃Pt) lay about as far below.", "Thorium has no stable isotope, so this crystal is radioactive."], "values": {"formation_energy_eV_per_atom": -0.172, "energy_above_hull_meV_per_atom": 0, "cohesive_energy_eV_per_atom": 5.12, "band_gap_eV": 0.0, "states_at_fermi_level_per_eV_per_atom": 1.06, "unenhanced_sommerfeld_coefficient_mJ_per_K2_per_mol_of_atoms": 2.49, "density_g_per_cm3": 11.98, "volume_Å3_per_atom": 28.64, "magnetic_order": "none", "formation_energy_with_spin_orbit_eV_per_atom": -0.207, "band_gap_with_spin_orbit_eV": 0.0, "states_at_fermi_level_with_spin_orbit_per_eV_per_atom": 1.05, "dimensions_of_bonding": 3, "is_polar": false, "nearest_neighbours_Å": {"Th–Co": 2.82, "Th–Tl": 3.3}, "neighbours": {"Th1": "4 Tl at 3.30 Å, 1 Co at 3.58 Å and 8 Th (4 at 3.63, 2 at 3.73 and 2 at 3.74 Å)", "Th2": "2 Co at 2.82 Å (83° apart), 2 Tl at 3.49 Å and 10 Th at 3.63 to 3.74 Å", "Co": "9 Th (6 at 2.82 and 3 at 3.58 Å)", "Tl": "9 Th (6 at 3.30 and 3 at 3.49 Å) and 2 Tl at 3.73 Å"}, "shortest_distances_of_other_pairs_Å": {"Co–Co": 3.73}, "lowest_mixture_of_other_formulas": [{"formula": "Th3Co", "space_group": "Cmcm", "share_of_atoms": 0.444, "formation_energy_eV_per_atom": -0.122, "structure_is_by_analogy": true}, {"formula": "ThTl", "space_group": "Pbcm", "share_of_atoms": 0.444, "formation_energy_eV_per_atom": -0.256, "structure_is_from": "the Materials Project"}, {"formula": "Th", "share_of_atoms": 0.111}], "energy_above_that_mixture_meV_per_atom": -4}, "structure": {"cell": {"a": 8.932, "c": 3.732}, "sites": [["Th", "3f", 0.4004, 0, 0], ["Th", "3g", 0.7639, 0, 0.5], ["Co", "1a", 0, 0, 0], ["Tl", "2d", "1/3", "2/3", 0.5]], "relaxed_in": "r²SCAN", "before_relaxation": {"source": "a calculated one from the Alexandria database", "space_group": "P-62m", "cell": {"a": 8.959, "c": 3.724}, "sites": [["Th", "3f", 0.3975, 0, 0], ["Th", "3g", 0.7629, 0, 0.5], ["Co", "1a", 0, 0, 0], ["Tl", "2d", "1/3", "2/3", 0.5]]}}, "notes_on_the_results": {"notes": ["The formation energy is relative to fcc Th, ferromagnetic fcc Co (lower in r²SCAN than its usual form) and hcp Tl.", "The relaxed crystal is itself among the listed phases, one from Alexandria.", "No lower state came from starting with parallel spins."]}, "run_times": {"relaxation_and_ground_state": ["The learned potential PET-OMat, first guess at the structure, which DFT may not use (9 atoms): 8 s on 4 vCPUs (Intel Xeon).", "Our DFT code, r²SCAN single point, 5 runs (9 atoms): from 26 s (160 k-points, light settings) to 63 s (63 k-points, spin-polarised) on 4 vCPUs (Intel Xeon), summing to 4.3 min.", "Our DFT code, r²SCAN relaxation, 2 runs (9 atoms): 19 s (468 k-points, 3 steps) and 23 s (250 k-points, 6 steps) on 16 vCPUs (Intel Xeon).", "Our DFT code, r²SCAN single point with band energies (9 atoms, 275 k-points, bands at 108 k-points): 27 s on 16 vCPUs (Intel Xeon).", "Our DFT code, r²SCAN single point with density of states (9 atoms, 128 k-points, 1,024-point k-mesh for the density of states): 59 s on 4 vCPUs (Intel Xeon).", "Our DFT code, r²SCAN+SOC single point with density of states (9 atoms, 128 k-points, 1,024-point k-mesh for the density of states): 77 s on 16 vCPUs (Intel Xeon).", "Together these used 61 vCPU-minutes."]}}